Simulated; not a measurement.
{"formula": "CdBeS2", "space_group": "Pna2_1", "property": "point defect", "of": {"defect": "Be vacancy"}, "method": {"name": "r²SCAN supercell at one k-point, searched from several starting structures in PBEsol, corrected for its size, and set against HSE06's band edges", "program": "VASP 6.6.1, with our DFT code for the band edges and the permittivity, and pydefect 0.10.1 for the correction", "known_error": "This sort of defect wasn't checked systematically, but donors' levels deeper than 0.1 eV were 0.4 eV from measured ones on average, and anion vacancies' 0.6 eV, and localised holes were up to 0.8 eV too deep; formation energies were 0.5 eV off for Schottky and Frenkel pairs, nearly all in halides, and a like calculation of neutral oxygen vacancies was 0.8 eV off."}, "notes": ["Charges from +4 to −2 were calculated, in a supercell of 64 atoms whose images lie 11.8 Å apart. There, at one mean-value k-point, away from Γ, VASP relaxed 54 defect structures with PBEsol, and then, with r²SCAN, the best at each charge that the defect held. A relaxation stops, often at its first step in the second functional, once it is predicted to gain under 4 meV more in the first or 8 meV in the second, and that gain is counted. One that runs out of steps may have up to 50 meV left. The size correction (after Kumagai and Oba) uses a static permittivity of 8.5 to 9.1 by axis.", "At a charge of 0 or above, the vacancy's holes can bond the anions around it in many ways. So further starting structures brought those anions together, or moved one towards the empty site. The most promising new structures, if any, were also relaxed in r²SCAN, and count where it finds them clearly lower. A still lower one isn't ruled out.", "The remaining notes are on the crystal's structure and ground state.", "The gap in r²SCAN is typically 20 to 30% too narrow, by our tests."], "caution": "Some of these results are doubtful; see the notes after them.", "structure": {"cell": {"a": 6.443, "b": 7.657, "c": 6.196}, "sites": [["Cd", "4a", 0.0892, 0.1223, 0], ["Be", "4a", 0.0707, 0.6257, 0.0008], ["S", "4a", 0.0502, 0.596, 0.6592], ["S", "4a", 0.1111, 0.1543, 0.5927]], "relaxed_in": "r²SCAN", "starting_structure": "a calculated one from the Alexandria database"}, "values": {"host_band_gap_eV": 3.6, "stable_charges": [2, 0, -1, -2], "further_charges_may_be_stable": true, "transition_levels": [{"charges": "+2/0", "above_valence_band_eV": 0.71, "below_conduction_band_eV": 2.89}, {"charges": "0/-1", "above_valence_band_eV": null, "below_conduction_band_eV": null}, {"charges": "-1/-2", "above_valence_band_eV": 1.52, "below_conduction_band_eV": 2.07, "kind": "hole localised at the defect"}], "formation_energy_with_fermi_level_at_valence_band_top_eV": {"+4": 1.25, "+2": 0.65, "0": 2.07, "-1": 3.35, "-2": 4.87}, "formation_energy_with_fermi_level_in_mid_gap_eV": 1.28, "growth_for_these_energies": {"favours_the_defect": "most", "chemical_potentials_from_elements_at_0_K_eV": {"Be": -2.44}, "in_equilibrium_with": ["the phases into which the crystal would decompose, in its place", "elemental S", "solid BeS from the Materials Project"]}, "opposite_growth": {"chemical_potentials_from_elements_at_0_K_eV": {"Be": -0.82}, "in_equilibrium_with": ["the phases into which the crystal would decompose, in its place", "elemental Cd", "solid BeS from the Materials Project", "solid CdS from the Materials Project"], "adds_to_formation_energy_eV": 1.62}, "unpaired_electrons": {"+2": 0, "0": 0, "-1": 1, "-2": 0}, "capture_of_a_carrier": {"charge_before": -1, "captures": "electron", "zero_phonon_line_eV": 2.07, "relaxation_energy_eV": 0.52, "mean_phonon_energy_meV": 37, "huang_rhys_factor": 13.9, "classical_barrier_to_nonradiative_capture_eV": 1.16, "emission_peak_if_radiative_eV": 1.55, "emission_width_at_300_K_eV": 0.42}}, "ground_state": {"method": "r²SCAN", "program": "our DFT code", "energy_above_hull_meV_per_atom": 31, "magnetic_order": "none"}, "notes_on_the_results": {"notes": ["Aligned by the mean electrostatic potential, HSE06's valence-band top lies 0.41 eV below r²SCAN's, and its conduction-band bottom 0.13 eV above r²SCAN's, whose gap is 3.05 eV with the supercell's settings. Unless it is said below, a deep level stays put while those edges move, so its depth changes by that edge's shift.", "The level (+2/0) takes more than one electron at once, and there the charge +1 lies at most 0.71 eV higher (which is what a free hole adds to the charge of 0), so the size of any negative U isn't known. The level (0/−1) isn't settled, since if the localised hole comes out too deep, it comes out too near the valence band. The crossing (0/−2) doesn't depend on that, and lies 1.40 eV above the valence-band top. At the level (−1/−2) the hole is localised on a single S (one with 1 Be and 2 Cd neighbours). Its energy is taken from the orbital that it empties, in the distorted cell with that orbital filled, since r²SCAN would spread it out, and moves with the valence-band top from r²SCAN to HSE06.", "At a charge of −2, its 4 nearest S (at first 2.11 to 2.14 Å away) move about 0.05 Å outwards. At a charge of 0, one S atom nearby moves 1.1 Å, and then has 1 S at 2.10 Å. At a charge of +2, one S atom nearby moves 1.8 Å, into the empty site, and then has 2 S at 2.08 Å. At a charge of −1 the defect has the localised hole. 60% of its orbital is on one S, with 13% on another S nearby. The first S's bond to Be, of 2.04 Å, lengthens by 0.07 Å, and its 2 bonds to Cd, of 2.46 Å, lengthen by 0.09 Å. The S moves 0.24 Å relative to those neighbours.", "At a charge of +4 it or the atoms near it can rearrange, but the best such structure that was found misses being stable by 0.59 eV where it comes nearest: one S atom nearby moves 2.1 Å, into the empty site, and then has 2 S at 2.01 to 2.08 Å, while one other S atom moves 1.3 Å towards the site, and 4 atoms have between them formed 3 S–S bonds of 2.01 to 2.08 Å.", "These energies put the crystal 31 meV per atom above its competing phases of other formulas, so it is taken as level with them, which narrows the chemical potentials' range or fixes them.", "At a charge of −1 the defect can capture an electron from the conduction-band bottom, which frees 2.07 eV. The atoms then move, by 3.6 amu^½ Å in mass-weighted distance, and give 0.52 eV to phonons, so the emission peaks at 1.55 eV. Of that relaxation, 0.14 eV is the correction for the cell's size, mostly for the ions' polarisation beyond it. The motion and its forces are only those within the cell. By the forces that set off that motion, the phonons' mean energy is 37 meV, and so the Huang–Rhys factor is 14. That makes the band 0.33 eV wide at half its height in the cold, and 0.42 eV at 300 K. The two states' parabolas cross 1.2 eV up, which is the classical barrier to capture without light. Any error in HSE06's gap passes into these energies. Stiff modes rule the phonons' mean energy, so the Huang–Rhys factor is a lower bound. In our tests in GaN, this method's emission peaks were 0.15 to 0.9 eV too low.", "These numbers aren't settled, and are only for information. Counted from the valence-band top, the runs put the level (0/−1) at 1.28 eV.", "With the Fermi level less than 1.16 eV below the conduction-band bottom its energy is below zero, so it would form until it had pushed the Fermi level back.", "The size correction reaches 2.6 eV, so the energy at a charge of +4 is less sure. The charge −1 is stable by only 0.12 eV, which is within this method's error, so it may not be stable at all. Only the nearest neighbours are listed, so longer bonds may be left out. HSE06 often makes so wide a gap too narrow, by a few tenths of an eV or, in the widest, by over 2 eV, so levels may lie further from one edge or both than is given, and one just inside the true gap may be missed. The edges' error also passes into the formation energies of charged states, and of those with a shallow or localised carrier."]}, "run_times": {"this_property": ["Our DFT code, r²SCAN single point (16 atoms, 36 k-points): 12 s on 4 vCPUs (AMD EPYC).", "Our DFT code, HSE06 single point (16 atoms, 3×3×3 k-mesh): 41 s on 16 vCPUs (AMD EPYC).", "Our DFT code, r²SCAN single point with band energies (16 atoms, 64 k-points, bands at 4 k-points): 17 s on 4 vCPUs (AMD EPYC).", "Our DFT code, r²SCAN DFPT Γ-point phonons, permittivity and Born charges with their ground state (16 atoms, 36 k-points, further k-points of its own for the field's response): 2.8 min on 4 vCPUs (Intel Xeon 6975P-C).", "pydefect, finite-size charge corrections, 58 runs: 2 to 5 s each on 4 vCPUs, summing to 2.5 min.", "Its runs, timed or not, include those on the perfect crystal, and any on an element, but not those behind its hull of competing phases."]}}